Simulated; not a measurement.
{"formula": "Cs3Fe2Br9", "space_group": "P6_3/mmc", "property": "dielectric response", "method": {"name": "r²SCAN+U+rVV10 (U = 2.5 eV on Fe) finite displacements for the vibrations and the Born charges, by forces and Berry phases, and HSE06 perturbation theory for the electronic permittivity, at 0 K, in its magnetic order and averaged over that order's domains", "program": "dft", "known_error": "In our tests of this method on magnetic insulators in which HSE06 gave a value, most of them with a U, the electronic permittivity was typically 5% from the measured one (12 crystals, whose mean errors reached 10%), and the static one typically 7% (15, many measured at room temperature, whose mean errors reached 21%)."}, "notes": ["Perturbation theory here doesn't take r²SCAN with spin, so the electronic permittivity is HSE06's, on the same structure.", "The indices and the reflectance, at normal incidence, hold well below the gap and above the vibrations, and the polarisability is by Clausius and Mossotti's relation. A single permittivity is a mean over directions, and the single index and the reflectance follow from the mean electronic permittivity. The principal indices are listed lowest first, and the birefringence is their spread.", "Tensors have x along a and y in the plane of a and b, and a Born tensor is that of the atom at its site's listed position, with a row for each direction of the field. An element's sites are numbered in the structure's order.", "The listed frequencies are harmonic, at Γ and transverse, with each degenerate set given once. Stability away from Γ wasn't calculated.", "The remaining notes are on the crystal's structure and ground state.", "In our tests on five chlorides and bromides, the gap in r²SCAN with a U was up to 1.5 eV too narrow.", "r²SCAN+U+rVV10 can choose the wrong magnetic order, or give one to a crystal that really has none."], "values": {"static_permittivity": 6.61, "electronic_permittivity": 3.62, "ionic_permittivity": 2.99, "refractive_index": 1.9, "principal_refractive_indices": [1.89, 1.89, 1.924], "birefringence": 0.035, "reflectance_below_the_gap": 0.097, "electronic_polarisability_Å3_per_formula_unit": 50.8, "static_permittivity_tensor": [[6.14, 0, 0], [0, 6.14, 0], [0, 0, 7.54]], "electronic_permittivity_tensor": [[3.57, 0, 0], [0, 3.57, 0], [0, 0, 3.7]], "born_charges_e": [{"site": "Cs1", "mean": 1.29, "tensor": [[1.44, 0, 0], [0, 1.44, 0], [0, 0, 1.0]]}, {"site": "Cs2", "mean": 1.39, "tensor": [[1.34, 0, 0], [0, 1.34, 0], [0, 0, 1.47]]}, {"site": "Fe", "mean": 2.67, "tensor": [[2.43, 0, 0], [0, 2.43, 0], [0, 0, 3.15]]}, {"site": "Br1", "mean": -1.15, "tensor": [[-0.58, 0, 0], [0, -1.46, 0], [0, 0, -1.4]]}, {"site": "Br2", "mean": -0.99, "tensor": [[-0.62, 0, 0], [0, -1.35, -0.39], [0, -0.49, -1.01]]}], "infrared_active_frequencies_cm-1": [46, 53, 57, 61, 67, 91, 113, 116, 119, 153, 210, 236], "permittivity_that_each_adds": [0.15, 0.31, 0.42, 0.84, 0.21, 0.0, 0.05, 0.09, 0.03, 0.21, 0.28, 0.39], "other_optical_frequencies_cm-1": [20, 24, 34, 36, 46, 47, 49, 50, 51, 51, 53, 57, 58, 59, 60, 63, 63, 69, 72, 77, 78, 85, 88, 88, 92, 94, 114, 114, 117, 118, 118, 125, 126, 163, 165, 166, 213, 218, 230, 236, 243, 244], "highest_polar_longitudinal_frequency_cm-1": 256}, "structure": {"cell": {"a": 7.524, "c": 18.628}, "sites": [["Cs", "2b", 0, 0, 0.25], ["Cs", "4f", "1/3", "2/3", 0.0802], ["Fe", "4f", "1/3", "2/3", 0.6548], ["Br", "6h", 0.5113, 0.0226, 0.25], ["Br", "12k", 0.1715, 0.343, 0.5875]], "relaxed_in": "r²SCAN+U+rVV10 (U = 2.5 eV on Fe)", "starting_structure": "a measured one from the Crystallography Open Database"}, "ground_state": {"method": "r²SCAN+U+rVV10", "program": "dft", "energy_above_hull_meV_per_atom": 0, "magnetic_order": "antiferromagnetic"}, "notes_on_the_results": {"notes": ["Of the 2.99 that the ions add to the mean permittivity, 0.84 comes from the vibration at 61 cm⁻¹ (kinetic energy 66% Cs and 30% Br), 0.42 from that at 57 cm⁻¹ (67% Cs and 26% Br) and 0.39 from that at 236 cm⁻¹ (71% Fe and 29% Br). The lowest vibration that adds 0.1 or more is at 46 cm⁻¹ (70% Cs and 29% Br), and adds 0.15. The polar vibrations' mean frequency, weighted by what each adds and taken over inverse squares, is 70 cm⁻¹.", "The lowest optical vibration's kinetic energy is 61% Br, 29% Cs and 11% Fe, and the highest one's 67% Fe and 33% Br.", "The structure's symmetry forbids piezoelectricity.", "For comparison, the crystal was relaxed again and calculated wholly in PBEsol, with a U of 3.5 eV on Fe, without dispersion forces. Its volume there is the same. Its gap on the k-mesh is then 1.47 eV. That gives a mean electronic permittivity of 4.18 and a static one of 8.29, with the lowest vibration at 18 cm⁻¹. That relaxation, and any run in PBEsol with phonons or Berry phases, count in this record's times, but not in its values."]}, "run_times": {"this_property": ["r²SCAN+U+rVV10 finite-difference Γ-point phonons with their ground state (56 atoms, 8 k-points, spin-polarised): 10 min on 16 vCPUs (AMD EPYC).", "r²SCAN+U+rVV10 single point with Berry-phase polarisation, 29 runs (56 atoms, 24 k-points, spin-polarised): 41 s to 6.9 min each on 16 vCPUs, summing to 58 min.", "HSE06 single point (56 atoms, 4 k-points, spin-polarised): 92 s on 16 vCPUs (AMD EPYC).", "HSE06 DFPT permittivity and Born charges with their ground state (56 atoms, 4 k-points, further k-points of its own for the field's response, spin-polarised): 28 min on 32 vCPUs (Intel Xeon).", "PBEsol+U single point, 2 runs (56 atoms, spin-polarised): 19 s (6 k-points) and 41 s (30 k-points) on 16 vCPUs (AMD EPYC).", "PBEsol+U relaxation (56 atoms, 6 k-points, spin-polarised, 5 steps): 24 s on 16 vCPUs (AMD EPYC).", "PBEsol+U single point with band energies, 2 runs (56 atoms, 30 k-points, spin-polarised): 84 s (bands at 21 k-points) and 1.7 min (bands at 28 k-points) on 16 vCPUs (AMD EPYC).", "PBEsol+U DFPT Γ-point phonons, permittivity and Born charges with their ground state (56 atoms, 12 k-points, further k-points of its own for the field's response, spin-polarised): 7.8 min on 16 vCPUs (AMD EPYC).", "Together these used 37 vCPU-hours."]}}